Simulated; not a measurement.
{"material": "amorphous Sb₂₂Ge₁₂S₅₃Se₁₃", "nominal_atomic_percent": {"Ge": 12.0, "S": 53.0, "Sb": 22.0, "Se": 13.0}, "how_its_cells_were_made": "A learned potential (a NEP) cooled 6 melts of about 100 atoms (starting temperature 1200 K) at 0.7 K/ps, under 0.3 GPa, and another, PET-MAD, annealed them. VASP, in r²SCAN+rVV10 without spin, then relaxed each glass's atoms and volume at 0 K. The melts were cooled under a load, which was chosen to bring six trial glasses near their measured densities. So fast a quench leaves more disorder than a real glass has, and the composition may really crystallise or unmix.", "cell": "Number 1 of 6. One cell's values scatter about the glass's.", "atoms_in_the_cell": {"Ge": 12, "S": 53, "Sb": 22, "Se": 13}, "structure": {"method": "A learned potential's quench, last relaxed in r²SCAN+rVV10 by our DFT code.", "cubic_cell_side_angstrom": 14.114, "positions_angstrom": {"Ge": [[4.41, 9.08, 1.88], [5.57, 3.91, 9.08], [13.73, 13.47, 3.29], [7.41, 4.53, 6.21], [10.93, 4.83, 4.66], [12.05, 3.56, 11.84], [13.58, 6.01, 10.01], [1.58, 3.84, 0.88], [7.13, 10.74, 3.96], [3.69, 0.7, 9.46], [10.86, 0.11, 8.49], [12.78, 10.7, 12.91]], "S": [[9.41, 9.44, 13.9], [9.49, 6.18, 12.52], [0.2, 0.81, 4.83], [12.48, 9.59, 6.68], [13.33, 5.36, 12.14], [0.99, 7.63, 10.2], [8.49, 6.85, 1.99], [12.89, 3.9, 5.15], [12.53, 1.43, 7.91], [8.55, 9.44, 4.88], [0.06, 4.4, 8.63], [5.04, 2.24, 10.51], [11.82, 6.63, 1.0], [4.67, 13.57, 0.83], [11.89, 7.06, 9.07], [6.41, 2.84, 7.31], [10.94, 7.03, 4.8], [3.02, 12.86, 3.85], [4.63, 6.89, 12.02], [2.21, 8.84, 2.19], [7.56, 11.49, 1.92], [5.04, 6.87, 1.7], [9.86, 0.31, 10.5], [5.46, 2.47, 1.9], [6.71, 4.62, 4.13], [4.95, 10.07, 0.02], [1.55, 10.04, 5.16], [11.76, 9.12, 11.72], [4.81, 13.36, 8.27], [7.09, 5.25, 10.01], [12.55, 14.08, 1.51], [6.26, 13.05, 11.47], [7.41, 4.2, 0.29], [9.76, 13.83, 3.55], [6.9, 12.6, 5.24], [1.54, 12.73, 2.4], [13.82, 2.72, 1.02], [11.73, 12.65, 12.63], [11.61, 12.13, 8.7], [3.75, 6.69, 4.97], [9.27, 0.39, 6.95], [2.13, 1.71, 8.28], [3.93, 1.01, 1.75], [2.65, 2.74, 13.38], [1.56, 11.18, 8.54], [12.37, 11.87, 4.09], [10.67, 3.82, 10.12], [6.94, 6.58, 6.92], [10.76, 3.11, 13.61], [10.15, 3.71, 2.87], [4.0, 10.07, 10.75], [3.66, 0.64, 3.98], [0.73, 11.02, 12.04]], "Sb": [[6.43, 2.04, 13.81], [13.15, 8.32, 4.67], [0.05, 11.43, 6.58], [12.03, 1.61, 5.46], [2.35, 8.12, 6.53], [2.81, 6.45, 2.54], [13.16, 9.11, 9.67], [7.48, 13.8, 2.78], [0.56, 12.71, 10.22], [3.23, 8.82, 12.66], [0.74, 1.12, 13.51], [7.65, 7.86, 13.27], [8.65, 3.99, 11.63], [11.03, 12.19, 1.98], [10.13, 11.93, 10.86], [7.1, 13.9, 9.18], [5.41, 8.14, 10.06], [6.4, 7.05, 4.53], [9.15, 12.07, 6.28], [10.41, 8.48, 1.87], [9.9, 5.14, 0.86], [1.97, 3.58, 9.9]], "Se": [[9.69, 3.99, 6.52], [2.5, 3.96, 3.09], [7.83, 11.48, 8.52], [8.52, 0.38, 0.12], [13.01, 10.14, 1.02], [2.74, 13.69, 11.34], [1.42, 6.14, 0.39], [7.69, 9.03, 10.97], [4.9, 9.98, 4.0], [0.45, 6.53, 5.88], [13.47, 1.72, 11.34], [7.81, 12.55, 12.88], [3.64, 5.14, 8.55]]}}, "density": {"method": "The volume that VASP's r²SCAN+rVV10 gave after the learned potential's quench.", "known_error": "It was about 4% under the measured density in 32 chalcogenide glasses and films.", "g_per_cm3": 3.71}, "thermal_conductivity": {"method": "Calculated by the harmonic theory of Allen and Feldman, in r²SCAN+rVV10 without spin, by our plane-wave PAW DFT code. That relaxed the cell's atoms again at its volume, to 0.003 eV/Å, and found its force constants by perturbation theory, at 300 eV and Γ. They were interpolated to 4×4×4 wavevectors, with the long-ranged forces of the Born charges. A mode's diffusivity sums its couplings to the others by the heat flux, and we gave that sum's delta function a Gaussian's standard deviation of 0.5 meV, which is four spacings of the lower half of the modes. The modes have Bose–Einstein statistics, and the structure is frozen at every temperature. Anharmonicity, the long free paths of sound waves, any electrons' heat and a film's interfaces are left out.", "known_error": "It usually reads low, and it failed its check on changes. For about 35 chalcogenide glasses and films at room temperature, it gave a median of about 0.75 of the measured value, and 0.6 to 1.15 for eight in ten. Most bulk selenides read about 0.7, as did Ge₂Sb₂Te₅, the best-measured film, while one laboratory's films and two Te-rich glasses mostly read high. It followed the changes among bulk Ge–Ga–Se glasses, but among like tellurides it did worse than assuming none. Other temperatures are unchecked, and many such glasses soften or crystallise below 600 K.", "at_300_k_w_per_m_k": 0.169, "along_x_y_and_z_at_300_k_w_per_m_k": [0.178, 0.159, 0.169], "by_temperature_w_per_m_k": {"100 K": 0.143, "150 K": 0.156, "200 K": 0.163, "250 K": 0.166, "300 K": 0.169, "400 K": 0.171, "500 K": 0.172, "600 K": 0.173}}, "dielectric_response": {"method": "Perturbation theory in r²SCAN+rVV10 by our DFT code, on one shifted k-point, with the ions' part from the harmonic modes at Γ. One soft mode can dominate that part in a cell.", "known_error": "These weren't checked against measurements, and defect levels in a quenched cell's gap can inflate them. In 99 chalcogenide cells the electronic constant was a median 6% above that of a method in VASP, and the static one 9%. In this cell, the program warned that the k-points may be too few for this response.", "electronic_dielectric_constant": 6.91, "static_dielectric_constant": 14.8, "mean_born_charges_e": {"Ge": 2.65, "S": -1.56, "Sb": 3.07, "Se": -1.3}}, "run_times": ["r²SCAN+rVV10 relaxation, perturbation theory with a field and Allen–Feldman sums in our DFT code (100 atoms): 780 s on 16 vCPUs (AMD EPYC)."]}